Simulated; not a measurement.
{"formula": "Nb4GaC2S", "space_group": "P-6m2", "property": "relaxed structure and formation energy", "method": {"name": "r²SCAN", "program": "dft", "known_error": "On alloys and other crystals with few anions or none in our tests, it missed measured formation enthalpies by 0.05 eV per atom and volumes by 1.5% on average. Its competing phases and elements may have used any of our builds. Put on one zero, their energies agreed within 0.13 meV per atom in nine of ten, but about one magnetic run in fifty ended in another state."}, "notes": ["A learned potential took the relaxation's first steps, and DFT finished it. No distortion of lower symmetry was looked for, except any that an order of spins or orbitals brings, so the crystal may be unstable against one.", "The hull is built from a list of measured and predicted phases of these elements, in the same method. Most of those were relaxed by a learned potential and then loosely by DFT, which in a few left the potential's cell as it was.", "In our tests the cohesive energies of 22 transition metals missed by 0.4 eV per atom on average, and a compound carries its elements' errors in proportion.", "The states at the Fermi level are averaged over about 0.1 eV.", "A label such as Nb1 counts that element's sites, in the structure's order.", "Our list of phases has no other structure of this formula, so none was compared."], "values": {"formation_energy_eV_per_atom": -0.766, "energy_above_hull_meV_per_atom": 16, "cohesive_energy_eV_per_atom": 6.61, "band_gap_eV": 0.0, "states_at_fermi_level_per_eV_per_atom": 0.33, "unenhanced_sommerfeld_coefficient_mJ_per_K2_per_mol_of_atoms": 0.78, "density_g_per_cm3": 7.31, "volume_Å3_per_atom": 14.12, "magnetic_order": "none", "dimensions_of_bonding": 3, "is_polar": false, "nearest_neighbours_Å": {"Nb–C": 2.18, "Nb–S": 2.59, "Nb–Ga": 2.83}, "neighbours": {"Nb1": "3 C at 2.21 Å, 3 S at 2.59 Å and 9 Nb (3 at 2.97 and 6 at 3.23 Å) [NbC₃S₃ octahedron, angles 77 to 94°]", "Nb2": "3 C at 2.18 Å, 3 Ga at 2.83 Å and 9 Nb (3 at 2.97 and 6 at 3.23 Å)", "Ga": "6 Nb at 2.83 Å and 6 Ga at 3.23 Å [anticuboctahedron]", "C": "6 Nb (3 at 2.18 and 3 at 2.21 Å)", "S": "6 Nb at 2.59 Å"}, "lowest_mixture_of_other_formulas": [{"formula": "Nb2GaC", "space_group": "P6_3/mmc", "share_of_atoms": 0.475, "formation_energy_eV_per_atom": -0.604, "structure_is_from": "the Materials Project"}, {"formula": "Nb6C5", "space_group": "C2/m", "share_of_atoms": 0.275, "formation_energy_eV_per_atom": -0.699, "structure_is_from": "the Materials Project"}, {"formula": "Nb3S4", "space_group": "P6_3/m", "share_of_atoms": 0.219, "formation_energy_eV_per_atom": -1.303, "structure_is_from": "the Materials Project"}, {"formula": "Nb3GaC", "space_group": "Cmcm", "share_of_atoms": 0.031, "formation_energy_eV_per_atom": -0.582, "structure_is_from": "OQMD"}], "energy_above_that_mixture_meV_per_atom": 16}, "structure": {"cell": {"a": 3.233, "c": 12.476}, "sites": [["Nb", "2g", 0, 0, 0.3562], ["Nb", "2h", "1/3", "2/3", 0.1707], ["Ga", "1a", 0, 0, 0], ["C", "2i", "2/3", "1/3", 0.2613], ["S", "1d", "1/3", "2/3", 0.5]], "relaxed_in": "r²SCAN", "before_relaxation": {"source": "a calculated one from the Open Quantum Materials Database", "space_group": "P-6m2", "cell": {"a": 3.235, "c": 12.637}, "sites": [["Nb", "2g", 0, 0, 0.3565], ["Nb", "2h", "1/3", "2/3", 0.1708], ["Ga", "1a", 0, 0, 0], ["C", "2i", "2/3", "1/3", 0.2612], ["S", "1d", "1/3", "2/3", 0.5]]}}, "notes_on_the_results": {"notes": ["Through its 3 C and 3 S, Nb1 shares a face with 1 Nb, edges with 9 Nb, and corners with 9 Nb (Nb–C/S–Nb 138 to 179°). Through its 3 C, Nb2 shares edges with 3 Nb, and corners with 9 Nb (Nb–C–Nb 96 to 179°). That count leaves out Ga.", "The formation energy is relative to bcc Nb, α-Ga, graphite and orthorhombic S₈.", "No lower state came from starting with parallel spins."]}, "run_times": {"relaxation_and_ground_state": ["The learned potential PET-MAD, first guess at the structure, which DFT may not use (8 atoms): 19 s on 4 vCPUs (AMD EPYC).", "r²SCAN single point, 5 runs (8 atoms): from 7 s (363 k-points, light settings) to 15 s (900 k-points) on 4 vCPUs (AMD EPYC), summing to 56 s.", "r²SCAN relaxation (8 atoms, 432 k-points, 6 steps): 17 s on 4 vCPUs (AMD EPYC).", "r²SCAN relaxation (8 atoms, 900 k-points, 5 steps): 11 s on 16 vCPUs (AMD EPYC).", "r²SCAN single point with band energies (8 atoms, 576 k-points, bands at 184 k-points): 20 s on 4 vCPUs (AMD EPYC).", "Together these used 10 vCPU-minutes."]}}